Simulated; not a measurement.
{"formula": "Zr8Cu", "space_group": "I4/mmm", "property": "orbital make-up of the electronic states", "method": {"name": "r²SCAN, with Löwdin's projections of the states", "program": "our DFT code", "known_error": "In our tests on 61 crystals, our DFT code and VASP agreed within 0.05 eV on a centre and 1 point on a share nine times in ten, but another choice of orbitals often changes a share by 10 to 60% of itself, and typically moves a centre by 0.1 eV, or by 0.3 for an early metal's d and 0.7 for a metal's p."}, "notes": ["Our DFT code projects the states on free atoms' orbitals, made orthogonal by Löwdin's method, and our own script averages over energy, so counts and shares are approximate.", "A shell's centre is the mean energy of the middle 80% of its filled states, over all its element's atoms, and its marks are the means around their 10% and 90% points. Its count includes its share of the bonds, so a formally empty shell has one too.", "Energies are from the Fermi level, and states are counted down to −12 eV, or −17 for Zr 4d. A shell may have gaps between its marks, so its centre is a mean and needn't be a level. Weight in a distant band can pull a mark far out, and the centre too.", "Densities of states are of both spins, and are converged to about 5%, except beside narrow peaks and in dips. Those at the Fermi level are averaged over about 0.1 eV, so beside a steep edge they take in its tail.", "The rest of the states lies in shells that aren't named, such as most elements' outer s, or in no orbital, as between the atoms. Most metals' empty p shells aren't projected on, so their neighbours' counts and shares take in part of that weight."], "values": {"filled_shells": {"Zr 4d": {"electrons_per_atom": 3.1, "centre_eV": -1.37, "lower_mark_eV": -2.9, "upper_mark_eV": -0.3}, "Cu 3d": {"electrons_per_atom": 9.7, "centre_eV": -2.76, "lower_mark_eV": -3.1, "upper_mark_eV": -1.8}}, "states_at_the_fermi_level_per_eV_per_atom": 1.27, "mean_states_per_eV_per_atom_in_ranges_from_the_fermi_level": {"−1.5 to 0 eV": 1.2, "−0.3 to 0 eV": 1.29, "0 to 0.3 eV": 1.14, "0 to 1.5 eV": 1.15}, "shares_at_the_fermi_level_percent": {"Zr 4d": 82, "Cu 3d": 1, "the rest": 17}, "states_at_the_fermi_level_per_eV_per_atom_of_its_element": {"Zr 4d": 1.16, "Cu 3d": 0.14}}, "structure": {"cell": {"a": 9.537, "c": 4.333}, "sites": [["Zr", "8h", 0.3362, 0.3362, 0], ["Zr", "8i", 0.3308, 0, 0], ["Cu", "2a", 0, 0, 0]], "relaxed_in": "r²SCAN", "starting_structure": "a calculated one from the Alexandria database"}, "ground_state": {"method": "r²SCAN", "program": "our DFT code", "energy_above_hull_meV_per_atom": 127, "magnetic_order": "none"}, "notes_on_the_results": {"notes": ["Within 1.5 eV of the Fermi level the density of states, per eV and atom and averaged over about 0.1 eV, is highest (1.53) at −0.75 eV. Within 1.5 eV of the Fermi level it is lowest (0.71) at the upper end of that range."]}, "run_times": {"this_property": ["Our DFT code, r²SCAN single point with density of states (9 atoms, 9×9×9 k-mesh, 17×17×17 k-mesh for the density of states): 36 s on 16 vCPUs (AMD EPYC)."]}}